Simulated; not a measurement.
{"formula": "LaAgAs2", "space_group": "Pbcm", "property": "relaxed structure and formation energy", "method": {"name": "r²SCAN", "program": "dft", "known_error": "On compounds other than oxides and halides in our tests, it missed measured formation enthalpies by 0.06 eV per atom and volumes by 1.6% on average. Its competing phases and elements may have used any of our builds. Put on one zero, their energies agreed within 0.13 meV per atom in nine of ten, but about one magnetic run in fifty ended in another state."}, "notes": ["A learned potential took the relaxation's first steps, and DFT finished it. No distortion of lower symmetry was looked for, except any that an order of spins or orbitals brings, so the crystal may be unstable against one.", "The hull is built from a list of measured and predicted phases of these elements, in the same method. Most of those were relaxed by a learned potential and then loosely by DFT, which in a few left the potential's cell as it was.", "In our tests the cohesive energies of 22 transition metals missed by 0.4 eV per atom on average, and a compound carries its elements' errors in proportion.", "The states at the Fermi level are averaged over about 0.1 eV.", "A label such as La1 counts that element's sites, in the structure's order.", "The formation energy is relative to double hcp La, fcc Ag and black As (not its usual form).", "The relaxed crystal is itself among the listed phases, one from the Materials Project."], "caution": "Some of these results are doubtful; see the notes after them.", "values": {"formation_energy_eV_per_atom": -0.96, "energy_above_hull_meV_per_atom": 0, "cohesive_energy_eV_per_atom": 4.09, "band_gap_eV": 0.0, "states_at_fermi_level_per_eV_per_atom": 0.09, "unenhanced_sommerfeld_coefficient_mJ_per_K2_per_mol_of_atoms": 0.22, "density_g_per_cm3": 7.15, "volume_Å3_per_atom": 23.03, "magnetic_order": "none", "dimensions_of_bonding": 3, "is_polar": false, "nearest_neighbours_Å": {"As–As": 2.51, "Ag–As": 2.77, "La–As": 3.08}, "neighbours": {"La1": "8 As at 3.11 to 3.35 Å and 4 Ag (2 at 3.57 and 2 at 3.59 Å)", "La2": "8 As (4 at 3.08, 2 at 3.13 and 2 at 3.30 Å) and 4 Ag at 3.49 Å", "Ag1 and Ag2": "4 As at 2.77 Å, 4 Ag at 2.91 to 2.96 Å and 4 La at 3.49 to 3.59 Å [AgAs₄ tetrahedron, angles 97 to 117°]", "As1 and As2": "4 Ag at 2.77 Å and 4 La at 3.08 to 3.14 Å", "As3": "2 As at 2.51 and 2.53 Å (99° apart) and 4 La at 3.13 to 3.35 Å"}, "lowest_mixture_of_other_formulas": [{"formula": "LaAs2", "space_group": "P2_1/c", "share_of_atoms": 0.75, "formation_energy_eV_per_atom": -1.237, "structure_is_from": "the Materials Project"}, {"formula": "Ag", "share_of_atoms": 0.25}], "energy_above_that_mixture_meV_per_atom": -32}, "measured": ["The measured Sommerfeld coefficient is 1.2 mJ/K² per mole of formula units, from 2 to about 6 K, from the heat capacity, on a single crystal (Mondal et al., arXiv:1807.07265, 2018).", "Measured: Sommerfeld coefficient 0.3 mJ/(K² mol of atoms) (from 2 to about 6 K, from the heat capacity, on a single crystal)."], "structure": {"cell": {"a": 5.866, "b": 21.521, "c": 5.836}, "sites": [["La", "4d", 0.013, 0.114, 0.25], ["La", "4d", 0.4854, 0.8804, 0.25], ["Ag", "4c", 0.2634, 0.25, 0], ["Ag", "4c", 0.7672, 0.25, 0], ["As", "4d", 0.0148, 0.3362, 0.25], ["As", "4d", 0.4856, 0.6649, 0.25], ["As", "8e", 0.2871, 0.0015, 0.5353]], "relaxed_in": "r²SCAN", "before_relaxation": {"source": "a calculated one from the Materials Project", "space_group": "Pbcm", "cell": {"a": 5.906, "b": 21.478, "c": 5.878}, "sites": [["La", "4d", 0.0144, 0.1144, 0.25], ["La", "4d", 0.4836, 0.8806, 0.25], ["Ag", "4c", 0.2649, 0.25, 0], ["Ag", "4c", 0.7684, 0.25, 0], ["As", "4d", 0.0166, 0.3373, 0.25], ["As", "4d", 0.4841, 0.6637, 0.25], ["As", "8e", 0.2825, 0.0015, 0.5311]]}}, "notes_on_the_results": {"notes": ["Through its 8 As, each La shares faces with 4 La, edges with 4 La and 4 Ag, and corners with 4 La and 8 Ag. Through its 4 As, each Ag shares edges with 4 La and 4 Ag, and corners with 8 La and 4 Ag (Ag–As–Ag 96 to 97°).", "Another structure of this formula, one built by analogy with a form of PrAgAs₂, in space group Pnma, lies 4 meV per atom above the crystal, which counts as a tie, and has nearly the same volume.", "No lower state came from starting with parallel spins."]}, "run_times": {"relaxation_and_ground_state": ["The learned potential PET-MAD, first guess at the structure, which DFT may not use (32 atoms): 14 s on 4 vCPUs (Intel Xeon).", "r²SCAN single point, 5 runs (32 atoms): from 14 s (50 k-points, light settings) to 40 s (140 k-points) on 16 vCPUs (AMD EPYC), summing to 2.1 min.", "r²SCAN relaxation (32 atoms, 50 k-points, 6 steps): 41 s on 16 vCPUs (AMD EPYC).", "r²SCAN single point with band energies (32 atoms, 64 k-points, bands at 128 k-points): 98 s on 16 vCPUs (AMD EPYC).", "Together these used 72 vCPU-minutes."]}}